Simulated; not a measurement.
{"formula": "CmSi2", "space_group": "I4_1/amd", "property": "relaxed structure and formation energy", "method": {"name": "r²SCAN", "program": "dft", "known_error": "On compounds of Pa to Cm in our tests, with or without rVV10, it missed over 50 measured formation enthalpies by 0.07 to 0.08 eV per atom and 147 volumes by 2.2% on average."}, "notes": ["DFT took every step of the relaxation. No distortion of lower symmetry was looked for, except any that an order of spins or orbitals brings, so the crystal may be unstable against one.", "The values with spin–orbit coupling rest on a further run, with no atom moved and the spins started along c. All the others leave it out. With Pa to Cm we haven't tested the coupling's effect on the formation energy, which can differ much between functionals.", "The hull is built from a list of measured and predicted phases of these elements, in the same method. Most of those were relaxed by a learned potential and then loosely by DFT, which in a few left the potential's cell as it was.", "In our tests the cohesive energies of Th to Cm missed by up to 1 eV per atom.", "The density takes Cm's mass number as 247.", "The states at the Fermi level are averaged over about 0.1 eV.", "A real form can lie above another if it is made at high pressure or temperature. DFT can also misrank two forms, as r²SCAN puts rutile above anatase, and hcp Co above bcc.", "Nearly all the compounds of Cm from which the hull is built are copies of like elements' compounds, so a missing competing phase is likelier than usual.", "Curium has no stable isotope, so this crystal is radioactive.", "r²SCAN can choose the wrong magnetic order in a metal."], "caution": "Some of these results are doubtful; see the notes after them.", "structure": {"origin_choice": 2, "cell": {"a": 4.06, "c": 14.115}, "sites": [["Cm", "4a", 0, 0.75, 0.125], ["Si", "8e", 0, 0.25, 0.2917]], "relaxed_in": "r²SCAN", "before_relaxation": {"source": "a measured one from the Crystallography Open Database", "space_group": "I4_1/amd", "origin_choice": 2, "cell": {"a": 3.963, "c": 13.72}, "sites": [["Cm", "4a", 0, 0.75, 0.125], ["Si", "8e", 0, 0.25, 0.292]]}}, "values": {"formation_energy_eV_per_atom": -0.545, "energy_above_hull_meV_per_atom": 16, "cohesive_energy_eV_per_atom": 4.92, "band_gap_eV": 0.0, "states_at_fermi_level_per_eV_per_atom": 0.44, "unenhanced_sommerfeld_coefficient_mJ_per_K2_per_mol_of_atoms": 1.03, "density_g_per_cm3": 8.66, "volume_Å3_per_atom": 19.39, "magnetic_order": "antiferromagnetic", "kind_of_order_is_decided_in_this_method": true, "net_moment_μB_per_formula_unit": 0.0, "formation_energy_with_spin_orbit_eV_per_atom": -0.542, "band_gap_with_spin_orbit_eV": 0.0, "states_at_fermi_level_with_spin_orbit_per_eV_per_atom": 0.44, "dimensions_of_bonding": 3, "is_polar": false, "nearest_neighbours_Å": {"Si–Si": 2.35, "Cm–Si": 3.1}, "neighbours": {"Cm": "12 Si (8 at 3.10 and 4 at 3.11 Å)", "Si": "3 Si at 2.35 Å and 6 Cm (4 at 3.10 and 2 at 3.11 Å)"}, "lowest_mixture_of_other_formulas": [{"formula": "Cm10Si17", "space_group": "Imm2", "share_of_atoms": 0.9, "formation_energy_eV_per_atom": -0.623, "structure_is_by_analogy": true}, {"formula": "Si", "share_of_atoms": 0.1}], "energy_above_that_mixture_meV_per_atom": 16}, "measured": ["Measured at an unlisted temperature: a = 3.963 Å and c = 13.720 Å (Weigel and Marquart, Journal of the Less-Common Metals 90, 283, 1983; COD 1536282). The relaxed volume is 8.0% larger. In the measured cell, the relaxed fractional coordinates put every atom within 0.01 Å of its measured place."], "notes_on_the_results": {"notes": ["Its volume ends 8% larger than in the measured structure from which it began, which is beyond the usual error.", "The formation energy is relative to antiferromagnetic distorted double hcp Cm and diamond Si.", "Another structure of this formula, one built by analogy with a form of GdSi₂, in space group P6/mmm, lies 16 meV per atom below the crystal. That structure has a formation energy of −0.561 eV per atom and 19.2 Å³ per atom, and is listed with 3 atoms in its primitive cell. On its own mesh of k-points, that structure's gap is zero in r²SCAN.", "The relaxed crystal is itself among the listed phases, and the Materials Project or the COD lists a sample in its space group.", "In its magnetic order, a distortion strains the crystal by up to 1.4% and shifts atoms by up to 0.03 Å, which is averaged out in the structure that is given."]}, "run_times": {"relaxation_and_ground_state": ["r²SCAN single point, 6 runs (6 atoms, spin-polarised): from 10 s (100 k-points) to 49 s (800 k-points) on 4 vCPUs (AMD EPYC), summing to 2.7 min.", "r²SCAN single point, 6 runs (12 atoms, spin-polarised): from 10 s (196 k-points, light settings) to 32 s (288 k-points, light settings) on 16 vCPUs (AMD EPYC), summing to 1.9 min.", "r²SCAN relaxation, 2 runs (spin-polarised): 27 s (6 atoms, 400 k-points, 5 steps) and 87 s (12 atoms, 200 k-points, 8 steps) on 16 vCPUs (AMD EPYC).", "r²SCAN single point with band energies (12 atoms, 432 k-points, bands at 282 k-points, spin-polarised): 54 s on 16 vCPUs (AMD EPYC).", "r²SCAN single point with density of states (12 atoms, 96 k-points, 768-point k-mesh for the density of states, spin-polarised): 23 s on 16 vCPUs (AMD EPYC).", "r²SCAN+SOC single point with density of states (12 atoms, 96 k-points, 768-point k-mesh for the density of states): 4.2 min on 16 vCPUs (AMD EPYC).", "Together these used 2.7 vCPU-hours."]}}